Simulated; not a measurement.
{"formula": "Be(NH3)4Cl2", "space_group": "Pna2_1", "property": "Bader charges", "method": {"name": "r²SCAN+rVV10, with Bader's analysis of the density", "program": "our DFT code", "known_error": "In our tests on over 100 crystals, our DFT code's and VASP's mean charges of an element differed by 0.01 e in the median, and by about 0.3 e at most, in perchlorates, where our DFT code's match a calculation with all the electrons."}, "notes": ["A Bader charge is not an oxidation state: in a salt it's usually smaller, and in an alloy it also counts how the atoms share the space.", "Our own script averages the atoms' charges, and gives any maximum of the density on a bond between two like atoms of a non-metal or metalloid to those atoms.", "The remaining notes are on the crystal's structure and ground state.", "In a crystal of molecules, the gap in r²SCAN+rVV10 was typically 35 to 45% narrower than by G₀W₀ in our tests."], "structure": {"cell": {"a": 9.271, "b": 11.74, "c": 6.61}, "sites": [["Be", "4a", 0.2447, 0.0773, 0.0013], ["N", "4a", 0.0583, 0.0944, 0.0078], ["N", "4a", 0.1783, 0.6237, 0.7233], ["N", "4a", 0.1892, 0.6592, 0.3078], ["N", "4a", 0.2143, 0.4357, 0.4647], ["H", "4a", 0.0035, 0.0186, 1.0095], ["H", "4a", 0.0263, 0.1385, 0.1334], ["H", "4a", 0.0231, 0.1379, 0.8835], ["H", "4a", 0.0738, 0.6485, 0.7022], ["H", "4a", 0.0795, 0.656, 0.2959], ["H", "4a", 0.134, 0.404, 0.5533], ["H", "4a", 0.1754, 0.559, 0.8279], ["H", "4a", 0.186, 0.4179, 0.3177], ["H", "4a", 0.2172, 0.7424, 0.3338], ["H", "4a", 0.1974, 0.8855, -0.0064], ["H", "4a", 0.2322, 0.6895, 0.7894], ["H", "4a", 0.2673, 0.1401, 0.6703], ["Cl", "4a", 0.0319, 0.1819, 0.5002], ["Cl", "4a", 0.1487, 0.3887, 0.9851]], "relaxed_in": "r²SCAN+rVV10", "starting_structure": "a calculated one from the Materials Project"}, "values": {"mean_charges_e": {"Be": 1.73, "N": -1.34, "H": 0.43, "Cl": -0.79}, "mean_basin_volumes_Å3": {"Be": 1.5, "N": 16.1, "H": 3.6, "Cl": 35.0}}, "ground_state": {"method": "r²SCAN+rVV10", "program": "our DFT code", "energy_above_hull_meV_per_atom": 0, "magnetic_order": "none"}, "run_times": {"this_property": ["Our DFT code, r²SCAN+rVV10 single point with Bader charges (76 atoms, 60 k-points): 30 s on 16 vCPUs (AMD EPYC)."]}}